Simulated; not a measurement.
{"formula": "Mg2Cd2Te3Se", "space_group": "C2", "property": "point defect", "of": {"defect": "Te vacancy", "site": ["Te", "2a", 0, 0.2572, 0]}, "method": {"name": "HSE06 supercell at one k-point, with the atoms held where r²SCAN+rVV10 left them after a search in PBEsol, and corrected for its size", "program": "VASP 6.6.1, with our DFT code for the band gap and the permittivities, and pydefect 0.10.1 for the correction", "known_error": "Seven anion vacancies' levels were 0.5 eV from measured ones on average."}, "notes": ["The remaining notes are on the crystal's structure and ground state.", "The gap in r²SCAN+rVV10 is typically 20 to 30% too narrow, by our tests.", "With spin–orbit coupling a gap in r²SCAN+rVV10 is usually too narrow, so it needn't be nearer the real one than the gap without."], "caution": "Some of these results are doubtful; see the notes after them.", "values": {"host_band_gap_eV": 2.32, "stable_charges": [2, 0], "further_charges_may_be_stable": true, "transition_levels": [{"charges": "+2/0", "above_valence_band_eV": 1.3, "below_conduction_band_eV": 1.03}]}, "structure": {"cell": {"a": 14.217, "b": 6.359, "c": 6.354, "beta": 116.51}, "sites": [["Mg", "4c", 0.1182, 0, 0.3837], ["Cd", "4c", 0.1219, 0.5252, 0.8632], ["Te", "2a", 0, 0.2572, 0], ["Te", "4c", 0.2498, 0.2652, 0.7406], ["Se", "2b", 0, 0.77, 0.5]], "relaxed_in": "r²SCAN+rVV10", "starting_structure": "a calculated one from the Open Quantum Materials Database"}, "ground_state": {"method": "r²SCAN+rVV10", "program": "our DFT code", "energy_above_hull_meV_per_atom": 42, "magnetic_order": "none"}, "notes_on_the_results": {"notes": ["Charges from +2 to 0 were calculated, in a supercell of 48 atoms whose images lie 11.9 Å apart. There, at one mean-value k-point, away from Γ, VASP relaxed eight defect structures with PBEsol, and then, with r²SCAN+rVV10, the best at each charge that the defect held. A relaxation stops, often at its first step in the second functional, once it is predicted to gain under 4 meV more in the first or 8 meV in the second, and that gain is counted. One that runs out of steps may have up to 50 meV left. The size correction (after Kumagai and Oba) uses a static permittivity of 8.5 to 8.6 by axis. Of two sites it is on the one that is lowest at a charge of +2, by 0.20 eV in PBEsol. Its other charges were started only there, and on another site its levels may differ.", "VASP then ran HSE06 on four of the defect's structures and on the perfect cell, with the atoms held. Those are the states that were stable in r²SCAN or might become so, and the hybrid hasn't tested any other charge. The valence-band top is the perfect cell's highest level, moved by r²SCAN's step from its k-point to the true top, and the gap of 2.3 eV is HSE06's by our DFT code. These values leave out spin–orbit coupling, which narrows the ground state's gap by 0.20 eV.", "As the Fermi level rises through the gap, the defect's charge seems to go from +2 to 0. (+2/0) lies 1.30 eV above the valence-band top and 1.03 eV below the conduction-band bottom. It takes more than one electron at once (negative U), and there the charge +1 lies 0.49 eV higher. No negative state was found to be stable in the gap.", "Counting from the valence-band top, the study from r²SCAN+rVV10's energies, in the same gap, has (+2/0) at 1.11 eV.", "At a charge of +2, its 2 nearest Mg (at first 2.79 Å away) move about 0.7 Å outwards, and its 2 nearest Cd (at first 2.83 Å away) move about 0.7 Å outwards. At a charge of 0, its 2 nearest Mg (at first 2.79 Å away) move about 0.45 Å outwards, and its 2 nearest Cd (at first 2.83 Å away) move about 0.8 Å inwards.", "No run was made at a negative charge, since the search stops where PBEsol shows no level of the defect's own for more electrons, so such a state isn't ruled out.", "The study in r²SCAN has these doubts, which the hybrid hasn't tested. A separate search, for the crystal's doping limits, found this defect lower, with a formation energy at the valence-band top of 4.13 eV at a charge of −1 and 6.34 eV at −2, though perhaps on another site. So a stable charge or a level may be missing or wrong here."]}, "run_times": {"this_property": ["Our DFT code, r²SCAN single point, 2 runs (8 atoms): 16 s (32 k-points) and 25 s (147 k-points) on 4 vCPUs (Intel Xeon).", "Our DFT code, r²SCAN single point with band energies, 2 runs (8 atoms, 32 k-points): 8 s (bands at 5 k-points) and 28 s (bands at 85 k-points) on 4 vCPUs (Intel Xeon 6975P-C).", "Our DFT code, HSE06 single point (8 atoms, 32 k-points): 58 s on 16 vCPUs (AMD EPYC).", "Our DFT code, r²SCAN single point with band energies (8 atoms, 75 k-points, bands at 4 k-points): 17 s on 4 vCPUs (AMD EPYC).", "Our DFT code, r²SCAN DFPT Γ-point phonons, permittivity and Born charges with their ground state (8 atoms, 60 k-points, 6×6×6 k-mesh for the density and further k-points of its own for the field's response): 1.8 min on 16 vCPUs (AMD EPYC).", "pydefect, finite-size charge corrections, 13 runs: 2 to 3 s each on 4 vCPUs (AMD EPYC), summing to 34 s.", "Its runs, timed or not, include those on the perfect crystal, and the semilocal search for the defect's structures."]}}